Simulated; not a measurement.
{"formula": "Ba2GeO4", "space_group": "P2_1/c", "property": "band gap", "method": {"name": "HSE06, without phonons or spin–orbit coupling, but for the values that name the coupling", "program": "dft"}, "notes": ["Coordinates of k are in the reciprocal axes of the conventional cell."], "values": {"band_gap_eV": 5.83, "gap_type": "indirect", "valence_top_at": "zone-boundary point k = (0.5, 0, 0)", "conduction_bottom_at": "Γ", "least_direct_gap_eV": 5.9, "least_direct_gap_at": "Γ", "band_gap_with_spin_orbit_eV": 5.83}, "structure": {"cell": {"a": 6.01, "b": 7.61, "c": 11.832, "beta": 118.13}, "sites": [["Ba", "4e", 0.0355, -0.0012, 0.3028], ["Ba", "4e", 0.3192, 0.658, 0.5793], ["Ge", "4e", 0.336, 0.2209, 0.5805], ["O", "4e", 0.1459, 0.1805, 0.1399], ["O", "4e", 0.231, 0.1826, 0.9269], ["O", "4e", 0.299, 0.5074, 0.073], ["O", "4e", 0.3457, 0.7222, 0.3249]], "relaxed_in": "r²SCAN", "starting_structure": "a calculated one from the Alexandria database"}, "ground_state": {"method": "r²SCAN", "program": "dft", "energy_above_hull_meV_per_atom": 0, "band_gap_eV": 4.88, "magnetic_order": "none"}, "notes_on_the_results": {"notes": ["Spin–orbit coupling doesn't change the gap in r²SCAN on this structure, and so is taken not to change HSE06's."], "on_the_method": {"known_error": "In our tests on crystals other than halides to which it gave 4 to 6 eV, HSE06 missed 14 measured band gaps by 0.4 eV on average, nearly always too narrow, and 28 edges of absorption by as much, either way."}}, "run_times": {"this_property": ["HSE06 single point with band energies (28 atoms, 12 k-points, bands at 1 k-point): 29 s on 16 vCPUs (AMD EPYC).", "r²SCAN+SOC single point with band energies (28 atoms, 24 k-points, with a search for the band edges over many further k-points): 25 s on 16 vCPUs (AMD EPYC).", "Together these used 14 vCPU-minutes.", "Of these, the runs added for a study of the band edges with spin–orbit coupling (methods run: r²SCAN+SOC) used 6.7 vCPU-minutes.", "A calculation may also rest on runs that weren't added for it."]}}